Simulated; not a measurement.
{"material": "amorphous Sb₂₂As₁₃P₁₀Se₅₅", "family": "selector and phase-change alloys", "design": {"base": "Se", "second": "P", "second_percent": 10, "third": "As", "third_percent": 13, "fourth": "Sb", "fourth_percent": 22}, "nominal_atomic_percent": {"As": 13.0, "P": 10.0, "Sb": 22.0, "Se": 55.0}, "method": "One cell of this glass, which learned potentials quenched from the melt and DFT then relaxed. One cell's values scatter about the glass's. The melts were cooled under a load, which was chosen to bring six trial glasses near their measured densities. So fast a quench leaves more disorder than a real glass has, and the composition may really crystallise or unmix. VASP then calculated the cells in r²SCAN+rVV10 at one k-point, without spin. A cell counts as relaxed if no force is over 0.15 eV/Å. A learned potential proposes how the ions follow a strain or a field, and directions in which it slides are pinned. That can leave one cell's modulus a fifth too high. The moduli are Voigt's averages, an upper bound. Neighbours are counted within 0.4 Å of the sum of their covalent radii but not across four-membered rings, and their means are over the atoms. The mean bond length averages each kind of bond's median. The formation energy is from the elements' crystals and molecules, whose runs had their own cutoff and k-meshes, with no correction. The electrons' responses are plain r²SCAN's. The spectrum is of independent electrons on a finer mesh, with the empty bands raised by HSE06's shift. Tauc's line is fitted where α is 100,000 to 400,000 per cm. The index is at 1550 nm, from that spectrum alone. The index leaves out the defects' absorption, below the Tauc gap or under 0.25 eV in r²SCAN. A nearly gapless cell's index can be a fifth from the others'.", "check_against_measurements": {"summary": "Against measurements on chalcogenide films and glasses, this method's mean error, and its root-mean-square error in a change, were: density 3% low and 4% (32 cases, and 1 with no value); Young's modulus 14% low and 20% (32 cases); index 7% high and 11% (18 cases); dielectric constant κ 4% high and 24% (8 cases, and 2 with no value); Tauc gap 22% low and 29% (27 cases). Over amorphous materials of all sorts, they were 1% high and 2% for 50 bond lengths, and 1% high and 13% for 53 coordination numbers. Between like materials the Tauc gap did no better than predicting no change. There were too few cases to judge dielectric constant κ. No formation energy or thermal conductivity was compared.", "properties": {"density": {"bar": "met", "least_change_taken_as_resolved": "10%"}, "Young's modulus": {"bar": "missed, with an error in a change of 20%, against a bar of 13% and 44% for predicting no change", "least_change_taken_as_resolved": "22%"}, "refractive index": {"bar": "missed, with an error in a change of 11%, against a bar of 3.5% and 22% for predicting no change", "least_change_taken_as_resolved": "13%"}, "mean bond length": {"bar": "missed, with an error in a change of 2.7% among films, against a bar of 2% and 22% for predicting no change", "least_change_taken_as_resolved": "4%"}, "mean coordination number": {"bar": "missed, with an error in a change of 13% (15% among films), against a bar of 10% and 69% for predicting no change", "least_change_taken_as_resolved": "17%"}}, "failed": {"Tauc gap, between like materials": "an error in a change of 29%, against a bar of 9% and 24% for predicting no change"}}, "atoms_in_the_cell": {"As": 13, "P": 10, "Sb": 21, "Se": 54}, "density_g_per_cm3": 4.664, "youngs_modulus_gpa": 19.239, "mean_coordination": 2.49, "mean_bond_length_angstrom": 2.506, "formation_energy_ev_per_atom": -0.103, "static_dielectric_constant": 16.469, "refractive_index": 3.057, "tauc_gap_ev": 1.456, "bulk_modulus_gpa": 15.416, "shear_modulus_gpa": 7.445, "electronic_dielectric_constant": 8.884, "hse06_gap_between_levels_at_gamma_ev": 1.629, "failures": [], "structure_from_the_learned_potential": {"cubic_cell_side_angstrom": 14.123, "positions_angstrom": {"As": [[7.299, 12.593, 8.864], [3.751, 10.119, 7.637], [10.68, 4.804, 7.804], [5.977, 3.422, 0.276], [2.244, 6.735, 0.006], [5.176, 1.533, 1.656], [13.803, 0.154, 5.37], [3.393, 7.583, 5.067], [3.768, 8.408, 2.746], [6.021, 7.571, 8.255], [1.606, 0.987, 2.459], [2.789, 12.464, 9.528], [0.308, 4.153, 1.33]], "P": [[6.87, 1.273, 4.398], [8.676, 5.86, 8.51], [4.819, 4.281, 8.17], [8.109, 3.633, 1.288], [0.472, 6.476, 1.532], [7.143, 0.438, 2.372], [8.921, 1.591, 1.742], [9.591, 7.887, 8.936], [13.073, 7.564, 9.766], [6.363, 13.749, 5.803]], "Sb": [[11.033, 5.875, 1.827], [1.004, 5.83, 7.299], [9.356, 12.247, 13.663], [2.02, 10.564, 0.486], [3.959, 13.719, 12.826], [13.026, 3.38, 12.569], [7.461, 10.922, 3.111], [11.639, 11.466, 5.056], [6.527, 7.096, 13.58], [7.748, 2.759, 9.508], [11.74, 10.257, 1.233], [13.938, 13.5, 13.266], [10.01, 0.713, 12.432], [9.825, 8.132, 4.088], [8.562, 3.512, 5.15], [12.427, 1.54, 9.449], [6.041, 10.728, 14.088], [1.748, 2.215, 7.584], [7.655, 9.135, 10.327], [14.073, 10.684, 7.874], [3.533, 6.072, 11.069]], "Se": [[9.027, 11.341, 9.993], [5.547, 12.085, 4.531], [11.113, 3.371, 10.765], [8.8, 10.245, 5.249], [1.202, 6.605, 4.805], [12.273, 9.035, 4.339], [7.752, 0.326, 10.38], [13.797, 3.594, 6.838], [5.838, 12.131, 11.947], [3.624, 0.419, 10.327], [1.999, 0.683, 5.503], [4.814, 2.105, 4.053], [3.317, 4.021, 6.453], [12.037, 1.353, 14.077], [3.711, 7.155, 8.308], [12.569, 4.099, 2.852], [9.591, 4.582, 14.026], [11.483, 13.607, 10.696], [6.205, 8.558, 2.854], [13.804, 9.589, 10.362], [13.392, 0.875, 3.101], [8.488, 8.65, 12.736], [10.951, 7.277, 10.657], [10.042, 1.878, 3.661], [10.714, 5.098, 5.449], [3.861, 12.518, 7.388], [6.054, 9.659, 7.064], [0.153, 6.01, 10.679], [12.91, 7.456, 7.536], [7.497, 6.365, 6.611], [11.369, 10.845, 12.828], [9.402, 8.891, 1.599], [1.998, 11.801, 12.336], [0.468, 13.031, 8.948], [7.688, 4.958, 2.989], [2.761, 9.855, 5.477], [6.402, 1.593, 12.987], [6.172, 5.786, 11.372], [0.388, 1.892, 11.051], [4.643, 8.816, 13.035], [1.462, 1.233, 0.025], [10.568, 12.528, 1.869], [0.157, 12.133, 1.448], [12.771, 6.851, 0.13], [2.55, 4.588, 13.143], [5.889, 2.278, 7.762], [4.061, 11.889, 1.389], [11.555, 11.209, 7.631], [3.511, 3.731, 9.973], [3.823, 6.226, 1.757], [9.73, 2.494, 7.738], [0.148, 11.93, 5.037], [8.397, 13.306, 6.767], [1.989, 3.357, 2.842]]}}, "structure_relaxed_by_dft": {"cubic_cell_side_angstrom": 14.236, "positions_angstrom": {"As": [[7.369, 12.725, 8.898], [3.744, 10.169, 7.704], [10.786, 4.825, 7.954], [6.012, 3.486, 0.291], [2.146, 6.816, 14.122], [5.219, 1.557, 1.651], [13.917, 0.171, 5.35], [3.433, 7.601, 5.087], [3.745, 8.502, 2.758], [6.025, 7.606, 8.381], [1.593, 0.994, 2.392], [2.819, 12.533, 9.562], [0.242, 4.181, 1.408]], "P": [[6.914, 1.304, 4.449], [8.806, 5.95, 8.68], [4.882, 4.257, 8.265], [8.154, 3.667, 1.325], [0.449, 6.512, 1.494], [7.194, 0.468, 2.424], [8.959, 1.624, 1.764], [9.801, 7.922, 8.979], [13.254, 7.621, 9.848], [6.416, 13.899, 5.858]], "Sb": [[11.113, 5.909, 2.003], [1.064, 5.81, 7.36], [9.448, 12.39, 13.838], [2.068, 10.712, 0.453], [4.019, 13.813, 12.89], [13.216, 3.349, 12.632], [7.409, 11.019, 3.133], [11.682, 11.593, 5.143], [6.56, 7.191, 13.606], [7.794, 2.712, 9.594], [11.774, 10.34, 1.287], [14.076, 13.64, 13.338], [10.11, 0.775, 12.636], [9.823, 8.25, 4.161], [8.611, 3.543, 5.205], [12.47, 1.497, 9.532], [6.08, 10.771, 14.124], [1.859, 2.204, 7.544], [7.83, 9.156, 10.299], [14.195, 10.785, 7.92], [3.593, 6.097, 11.133]], "Se": [[9.078, 11.442, 10.026], [5.565, 12.209, 4.659], [11.258, 3.389, 10.878], [8.785, 10.376, 5.269], [1.241, 6.598, 4.855], [12.276, 9.137, 4.434], [7.859, 0.297, 10.462], [13.977, 3.551, 6.879], [5.903, 12.223, 12.003], [3.618, 0.38, 10.39], [2.017, 0.664, 5.437], [4.836, 2.111, 4.036], [3.444, 4.046, 6.491], [12.192, 1.346, 14.21], [3.704, 7.175, 8.365], [12.786, 4.337, 3.144], [9.769, 4.575, 0.04], [11.517, 13.732, 10.877], [6.174, 8.619, 2.852], [13.893, 9.686, 10.394], [13.49, 0.891, 3.09], [8.545, 8.731, 12.76], [11.135, 7.314, 10.719], [10.143, 2.031, 3.611], [10.796, 5.114, 5.587], [3.824, 12.558, 7.39], [6.043, 9.668, 7.126], [0.225, 6.155, 10.88], [13.127, 7.471, 7.608], [7.64, 6.459, 6.79], [11.442, 10.943, 12.992], [9.434, 8.968, 1.647], [2.042, 11.924, 12.406], [0.479, 13.101, 9.062], [7.716, 4.974, 3.049], [2.783, 9.865, 5.515], [6.421, 1.7, 13.054], [6.215, 5.74, 11.496], [0.378, 1.834, 11.069], [4.669, 8.887, 12.99], [1.494, 1.3, 14.21], [10.643, 12.633, 1.934], [0.199, 12.276, 1.426], [12.782, 6.806, 0.186], [2.498, 4.648, 13.195], [5.919, 2.231, 7.869], [4.182, 11.984, 1.333], [11.674, 11.331, 7.727], [3.527, 3.738, 10.032], [3.75, 6.358, 1.66], [9.779, 2.541, 7.829], [0.089, 12.024, 5.072], [8.458, 13.466, 6.786], [2.021, 3.365, 2.808]]}}, "run_times": ["melt and quench on a learned NEP in LAMMPS, and an anneal on PET-MAD-S 1.6, 6 runs (98 to 102 atoms): 1,083 to 1,347 s each on 4 vCPUs (AMD EPYC).", "r²SCAN+rVV10 relaxation in VASP, 6 runs (98 to 102 atoms): 519 to 1,763 s each on 16 vCPUs (AMD EPYC, Intel Xeon).", "r²SCAN response to a field in VASP, 4 runs (98 to 102 atoms): 1,287 to 3,943 s each on 16 vCPUs (AMD EPYC, Intel Xeon).", "r²SCAN+rVV10 force constants in VASP, 4 runs (98 to 102 atoms): 393 to 670 s each on 16 vCPUs (AMD EPYC, Intel Xeon).", "r²SCAN+rVV10 elastic constants in VASP, 6 runs (98 to 102 atoms): 600 to 1,139 s each on 16 vCPUs (AMD EPYC, Intel Xeon).", "HSE06 levels in VASP, 4 runs (98 to 102 atoms): 195 to 234 s each on 16 vCPUs (Intel Xeon).", "r²SCAN optical spectrum in VASP, 4 runs (98 to 102 atoms): 426 to 495 s each on 16 vCPUs (Intel Xeon)."]}